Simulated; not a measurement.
{"formula": "HgCdO2", "space_group": "C2/m", "property": "pair of antisites", "of": {"defect": "Cd and Hg on each other's sites", "charge": 0}, "method": {"name": "r²SCAN supercell, relaxed in a fixed cell", "program": "dft", "known_error": "It wasn't checked against measurement; in seven tests a larger cell changed it by up to 0.34 eV, and may change it by more where the two atoms aren't neighbours or leave their sites."}, "notes": ["Two nearby atoms of unlike elements, from among Cd and Hg, were exchanged in a supercell of 64 atoms that repeats every 10.5 Å, and all atoms were relaxed in the fixed cell.", "Only the neutral defect was calculated, though in a crystal with a gap a charged one may cost less.", "The values leave out spin–orbit coupling.", "The remaining notes are on the crystal's structure and ground state.", "The gap of an oxide of Zn, Cd, In or tetravalent Sn in r²SCAN is often half the real one."], "structure": {"cell": {"a": 6.036, "b": 3.473, "c": 6.241, "beta": 99.71}, "sites": [["Hg", "2a", 0, 0, 0], ["Cd", "2d", 0, 0.5, 0.5], ["O", "4i", 0.1336, 0, 0.3123]], "relaxed_in": "r²SCAN", "starting_structure": "a calculated one from the Materials Project"}, "values": {"energy_to_exchange_two_nearby_atoms_eV": 1.65}, "ground_state": {"method": "r²SCAN", "program": "dft", "energy_above_hull_meV_per_atom": 0, "magnetic_order": "none"}, "notes_on_the_results": {"notes": ["The cheapest pair is Cd–Hg (3.57 Å), whose exchange takes 1.65 eV.", "The mean distance to the atoms that were nearest to each site goes from 2.32 to 2.38 Å with Hg on Cd's site (6 O) and from 1.98 to 1.98 Å with Cd on Hg's site (2 O).", "The crystal's gap in r²SCAN is 0.97 eV, and the swap leaves no level deep in it, and no free electrons or holes.", "A learned potential (PET-OMat) gave DFT its first guesses, and found no other low minimum by pushing the atoms around this pair, leaving aside any in which it goes back. Also relaxed: Cd–Hg (3.96 Å), 0.01 eV higher."]}, "run_times": {"this_property": ["The learned potential PET-OMat, relaxations of a supercell with an antisite pair (64 atoms, 2 defect positions): 28 s on 16 vCPUs (Intel Xeon).", "r²SCAN relaxation in a fixed cell, 3 runs (64 atoms, 12 k-points): from 34 s (4 steps) to 82 s (6 steps) on 16 vCPUs (AMD EPYC), summing to 2.7 min.", "r²SCAN single point, 6 runs (64 atoms): from 60 s (12 k-points, spin-polarised) to 96 s (36 k-points) on 16 vCPUs, summing to 7.3 min.", "r²SCAN single point, 2 runs (4 atoms): 4 s (576 k-points) and 10 s (192 k-points) on 4 vCPUs.", "Together these used 2.8 vCPU-hours.", "Its runs, timed or not, include those on the perfect crystal."]}}